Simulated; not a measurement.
{"series": "Lu on Ga in InGaZnO₄", "what_changes": "the dopant's concentration, and with it the shape of its ordered array", "about": "These values are gathered from the members' own records, and the series may have further members that aren't given here. A pair of members is compared in the methods that have both. The methods disagree on it if two put it in opposite orders, each by more than any stated margin, and it's otherwise too close to tell if one is within that margin. Signs are counted likewise. A percentage is null where the mean size is within the margin. Agreement between methods doesn't show that they're right.", "quantities": [{"quantity": "free electrons for each dopant, with holes negative", "methods_and_checks": ["Plane-wave PAW calculations in VASP 6.6.1 (our patched build) of ordered supercells with the undoped lattice, on r²SCAN's structures (with rVV10 in a layered host), with no spin–orbit coupling. Our own script unfolds their bands onto the host's."], "members": [{"member": "6.25% of the Ga sites (7.7×10²⁰ cm⁻³)", "r²SCAN": 0.0, "TASK": 0.0, "LAK": 0.0}, {"member": "11.1% of the Ga sites (1.4×10²¹ cm⁻³)", "HSE06": 0.0, "r²SCAN": 0.0, "TASK": 0.0, "LAK": 0.0}, {"member": "25% of the Ga sites (3.1×10²¹ cm⁻³)", "HSE06": 0.0, "r²SCAN": 0.0, "TASK": 0.0, "LAK": 0.0}], "agreement": {"margin": 0.15, "all methods": {"on_each_member's_sign": {"agree": 0, "disagree": 0, "too_close_to_tell": 3}, "on_each_pair's_order": {"agree": 0, "disagree": 0, "too_close_to_tell": 3}}, "TASK against r²SCAN": {"on_each_member's_sign": {"agree": 0, "disagree": 0, "too_close_to_tell": 3}, "on_each_pair's_order": {"agree": 0, "disagree": 0, "too_close_to_tell": 3}, "mean_difference": 0.0, "mean_absolute_difference_as_percent_of_the_mean_size": null, "mean_absolute_difference_in_changes_between_members_as_percent_of_their_mean_size": null}, "LAK against r²SCAN": {"on_each_member's_sign": {"agree": 0, "disagree": 0, "too_close_to_tell": 3}, "on_each_pair's_order": {"agree": 0, "disagree": 0, "too_close_to_tell": 3}, "mean_difference": 0.0, "mean_absolute_difference_as_percent_of_the_mean_size": null, "mean_absolute_difference_in_changes_between_members_as_percent_of_their_mean_size": null}, "HSE06 against r²SCAN": {"on_each_member's_sign": {"agree": 0, "disagree": 0, "too_close_to_tell": 2}, "on_each_pair's_order": {"agree": 0, "disagree": 0, "too_close_to_tell": 1}, "mean_difference": 0.0, "mean_absolute_difference_as_percent_of_the_mean_size": null, "mean_absolute_difference_in_changes_between_members_as_percent_of_their_mean_size": null}}}, {"quantity": "the gap between the cell's own filled and empty bands, at the undoped lattice, in eV", "methods_and_checks": ["Plane-wave PAW calculations in VASP 6.6.1 (our patched build) of ordered supercells with the undoped lattice, on r²SCAN's structures (with rVV10 in a layered host), with no spin–orbit coupling. Our own script unfolds their bands onto the host's. It's over the k-points that were run, and counts the dopant's own bands. It's negative where they overlap, and isn't given where the carriers are clearly free or a band is partly filled. "], "members": [{"member": "6.25% of the Ga sites (7.7×10²⁰ cm⁻³)", "r²SCAN": 1.807, "TASK": 2.733, "LAK": 2.038}, {"member": "11.1% of the Ga sites (1.4×10²¹ cm⁻³)", "HSE06": 3.094, "r²SCAN": 1.851, "TASK": 2.779, "LAK": 2.081}, {"member": "25% of the Ga sites (3.1×10²¹ cm⁻³)", "HSE06": 3.16, "r²SCAN": 1.921, "TASK": 2.859, "LAK": 2.152}], "agreement": {"margin": 0.01, "all methods": {"on_each_member's_sign": {"agree": 3, "disagree": 0}, "on_each_pair's_order": {"agree": 3, "disagree": 0}}, "TASK against r²SCAN": {"on_each_member's_sign": {"agree": 3, "disagree": 0}, "on_each_pair's_order": {"agree": 3, "disagree": 0}, "mean_difference": 0.931, "mean_absolute_difference_as_percent_of_the_mean_size": 50.0, "mean_absolute_difference_in_changes_between_members_as_percent_of_their_mean_size": 10.5}, "LAK against r²SCAN": {"on_each_member's_sign": {"agree": 3, "disagree": 0}, "on_each_pair's_order": {"agree": 3, "disagree": 0}, "mean_difference": 0.231, "mean_absolute_difference_as_percent_of_the_mean_size": 12.4, "mean_absolute_difference_in_changes_between_members_as_percent_of_their_mean_size": 0.9}, "HSE06 against r²SCAN": {"on_each_member's_sign": {"agree": 2, "disagree": 0}, "on_each_pair's_order": {"agree": 1, "disagree": 0}, "mean_difference": 1.24, "mean_absolute_difference_as_percent_of_the_mean_size": 65.8, "mean_absolute_difference_in_changes_between_members_as_percent_of_their_mean_size": 5.7}}}, {"quantity": "the change in the gap between the host's band edges, at the undoped lattice, in eV", "methods_and_checks": ["Plane-wave PAW calculations in VASP 6.6.1 (our patched build) of ordered supercells with the undoped lattice, on r²SCAN's structures (with rVV10 in a layered host), with no spin–orbit coupling. Our own script unfolds their bands onto the host's. None of these functionals has the carriers' dynamical screening, which narrows a real doped crystal's gap, and only the hybrid has part of their exchange. The gap's narrowing by carriers missed our check: for Si in β-Ga₂O₃ and Zn in GaAs, HSE06 gave only about 12% of that inferred from measurements, and the meta-GGAs about 5%. For 11 isovalent dopants in tetrahedral hosts and In₂O₃, HSE06's change of gap, with the lattice free, always had the measured sign, and a median error of 0.02 eV, or 18% (15 to 34% in the meta-GGAs). It missed our check on the differences between one host's dopants. The array's shape matters. For 147 dopants in two shapes of cell, scaled to one concentration, r²SCAN's change of gap differed by a median of 0.012 eV (28% of it), and for one in ten by over 0.04 eV, or more than its own size. The edges are the host's own, at 0.33 of the way from Γ to Z and at Γ, and each is the mean of any states that the dopant splits, at one k-point of the cell. Its own states, a split-off one or another valley may lie further into the gap."], "members": [{"member": "6.25% of the Ga sites (7.7×10²⁰ cm⁻³)", "r²SCAN": 0.062, "TASK": 0.06, "LAK": 0.06}, {"member": "11.1% of the Ga sites (1.4×10²¹ cm⁻³)", "HSE06": 0.1, "r²SCAN": 0.103, "TASK": 0.108, "LAK": 0.1}, {"member": "25% of the Ga sites (3.1×10²¹ cm⁻³)", "HSE06": 0.166, "r²SCAN": 0.173, "TASK": 0.19, "LAK": 0.171}], "agreement": {"margin": 0.01, "all methods": {"on_each_member's_sign": {"agree": 3, "disagree": 0}, "on_each_pair's_order": {"agree": 3, "disagree": 0}}, "TASK against r²SCAN": {"on_each_member's_sign": {"agree": 3, "disagree": 0}, "on_each_pair's_order": {"agree": 3, "disagree": 0}, "mean_difference": 0.00667, "mean_absolute_difference_as_percent_of_the_mean_size": 7.1, "mean_absolute_difference_in_changes_between_members_as_percent_of_their_mean_size": 17.1}, "LAK against r²SCAN": {"on_each_member's_sign": {"agree": 3, "disagree": 0}, "on_each_pair's_order": {"agree": 3, "disagree": 0}, "mean_difference": -0.00233, "mean_absolute_difference_as_percent_of_the_mean_size": 2.1, "mean_absolute_difference_in_changes_between_members_as_percent_of_their_mean_size": 0.9}, "HSE06 against r²SCAN": {"on_each_member's_sign": {"agree": 2, "disagree": 0}, "on_each_pair's_order": {"agree": 1, "disagree": 0}, "mean_difference": -0.005, "mean_absolute_difference_as_percent_of_the_mean_size": 3.6, "mean_absolute_difference_in_changes_between_members_as_percent_of_their_mean_size": 5.7}}}, {"quantity": "the change in the gap once the lattice is free, in eV", "methods_and_checks": ["Plane-wave PAW calculations in VASP 6.6.1 (our patched build) of ordered supercells with the undoped lattice, on r²SCAN's structures (with rVV10 in a layered host), with no spin–orbit coupling. Our own script unfolds their bands onto the host's. None of these functionals has the carriers' dynamical screening, which narrows a real doped crystal's gap, and only the hybrid has part of their exchange. The gap's narrowing by carriers missed our check: for Si in β-Ga₂O₃ and Zn in GaAs, HSE06 gave only about 12% of that inferred from measurements, and the meta-GGAs about 5%. For 11 isovalent dopants in tetrahedral hosts and In₂O₃, HSE06's change of gap, with the lattice free, always had the measured sign, and a median error of 0.02 eV, or 18% (15 to 34% in the meta-GGAs). It missed our check on the differences between one host's dopants. The array's shape matters. For 147 dopants in two shapes of cell, scaled to one concentration, r²SCAN's change of gap differed by a median of 0.012 eV (28% of it), and for one in ten by over 0.04 eV, or more than its own size. The edges are the host's own, at 0.33 of the way from Γ to Z and at Γ, and each is the mean of any states that the dopant splits, at one k-point of the cell. Its own states, a split-off one or another valley may lie further into the gap. To that is added the undoped host's change of gap, in r²SCAN, under the strain that would free the doped cell."], "members": [{"member": "6.25% of the Ga sites (7.7×10²⁰ cm⁻³)", "r²SCAN": 0.031, "TASK": 0.03, "LAK": 0.029}, {"member": "11.1% of the Ga sites (1.4×10²¹ cm⁻³)", "HSE06": 0.045, "r²SCAN": 0.048, "TASK": 0.054, "LAK": 0.046}, {"member": "25% of the Ga sites (3.1×10²¹ cm⁻³)", "HSE06": 0.043, "r²SCAN": 0.051, "TASK": 0.068, "LAK": 0.049}], "agreement": {"margin": 0.01, "all methods": {"on_each_member's_sign": {"agree": 3, "disagree": 0}, "on_each_pair's_order": {"agree": 2, "disagree": 0, "too_close_to_tell": 1}}, "TASK against r²SCAN": {"on_each_member's_sign": {"agree": 3, "disagree": 0}, "on_each_pair's_order": {"agree": 2, "disagree": 0, "too_close_to_tell": 1}, "mean_difference": 0.00733, "mean_absolute_difference_as_percent_of_the_mean_size": 18.5, "mean_absolute_difference_in_changes_between_members_as_percent_of_their_mean_size": 90.0}, "LAK against r²SCAN": {"on_each_member's_sign": {"agree": 3, "disagree": 0}, "on_each_pair's_order": {"agree": 2, "disagree": 0, "too_close_to_tell": 1}, "mean_difference": -0.002, "mean_absolute_difference_as_percent_of_the_mean_size": 4.6, "mean_absolute_difference_in_changes_between_members_as_percent_of_their_mean_size": 0.0}, "HSE06 against r²SCAN": {"on_each_member's_sign": {"agree": 2, "disagree": 0}, "on_each_pair's_order": {"agree": 0, "disagree": 0, "too_close_to_tell": 1}, "mean_difference": -0.0055, "mean_absolute_difference_as_percent_of_the_mean_size": 11.1, "mean_absolute_difference_in_changes_between_members_as_percent_of_their_mean_size": null}}}, {"quantity": "the lattice's mean linear strain over the dopants' density, in Å³", "methods_and_checks": ["r²SCAN in VASP 6.6.1 (our patched build): the stress of an ordered supercell, relaxed at the undoped lattice, over the host's stiffness. Against measured lattices, for 17 dopants in Si, Ge, diamond, GaAs, GaSb and two oxides, the median error in the strain over the dopants' density was 0.25 Å³, or 9%, with every sign right, which passed our check. In those oxides, Nb's in SrTiO₃ was 1% too large, and Sn's in In₂O₃ 37% too small. It has no layered host."], "members": [{"member": "6.25% of the Ga sites (7.7×10²⁰ cm⁻³)", "r²SCAN": 3.35}, {"member": "11.1% of the Ga sites (1.4×10²¹ cm⁻³)", "r²SCAN": 3.4}, {"member": "25% of the Ga sites (3.1×10²¹ cm⁻³)", "r²SCAN": 3.53}]}]}